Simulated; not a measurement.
{"formula": "TlPuS2", "space_group": "P6_3/mmc", "property": "Bader charges", "method": {"name": "r²SCAN+rVV10, with Bader's analysis of the density", "program": "our DFT code", "known_error": "In our tests on over 100 crystals, our DFT code's and VASP's mean charges of an element differed by 0.01 e in the median, and by about 0.3 e at most, in perchlorates, where our DFT code's match a calculation with all the electrons."}, "notes": ["A Bader charge is not an oxidation state: in a salt it's usually smaller, and in an alloy it also counts how the atoms share the space.", "Our own script averages the atoms' charges, and gives any maximum of the density on a bond between two like atoms of a non-metal or metalloid to those atoms.", "The values leave out spin–orbit coupling.", "The remaining notes are on the crystal's structure and ground state.", "A partly filled 5f shell has several states in r²SCAN, and a calculation can end in one that is up to 0.1 eV per atom above the lowest, with another gap and another ranking of the magnetic orders.", "r²SCAN puts the filled 5f levels of plutonium too high and the empty ones too low, so the real gap may be much wider than r²SCAN's.", "r²SCAN+rVV10 can choose the wrong magnetic order, or give one to a crystal that really has none."], "caution": "The crystal's structure or ground state is in some doubt; see the notes after the results.", "values": {"mean_charges_e": {"Tl": 0.6, "Pu": 1.81, "S": -1.2}, "mean_basin_volumes_Å3": {"Tl": 30.5, "Pu": 20.5, "S": 28.3}}, "structure": {"cell": {"a": 4.104, "c": 14.766}, "sites": [["Tl", "2c", "1/3", "2/3", 0.25], ["Pu", "2a", 0, 0, 0], ["S", "4f", "1/3", "2/3", 0.6008]], "relaxed_in": "r²SCAN+rVV10", "starting_structure": "a calculated one from the Alexandria database"}, "ground_state": {"method": "r²SCAN+rVV10", "program": "our DFT code", "energy_above_hull_meV_per_atom": 0, "magnetic_order": "antiferromagnetic", "kind_of_order_is_decided_in_this_method": false}, "notes_on_the_results": {"notes": ["The remaining notes are on the crystal's structure and ground state.", "The ground state's moments on plutonium are the spins alone, without the orbital moments that spin–orbit coupling brings. The real moments on plutonium, and their order, may be quite different, or they may vanish.", "The magnetic order is undecided, since the lowest states are too close to rank with confidence.", "The gap depends on the order: in r²SCAN+rVV10 and on the same k-points, another state, with a net moment of 5.0 μB per formula unit, has a gap that is 0.13 eV narrower.", "A distortion to a lower symmetry strains the crystal by up to 0.7% and shifts atoms by up to 0.02 Å, which is averaged out in the structure that is given."]}, "run_times": {"this_property": ["Our DFT code, r²SCAN+rVV10 single point with Bader charges (32 atoms, 108 k-points, spin-polarised): 6.3 min on 16 vCPUs (Intel Xeon)."]}}